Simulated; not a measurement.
{"formula": "InCrF6", "space_group": "C2/m", "property": "magnetic ground state among collinear orders", "method": {"name": "r²SCAN+U+rVV10 (U = 1 eV on Cr)", "program": "dft", "known_error": "On oxides and halides with a U in our tests, it told rightly whether a magnet has a net moment or is an antiferromagnet in 158 of 184, missed measured ordered moments by 0.3 μB on average, and gave an order to 10 of 11 that really have none. Its competing phases and elements may have used any of our builds. Put on one zero, their energies agreed within 0.13 meV per atom in nine of ten, but about one magnetic run in fifty ended in another state."}, "notes": ["The moments are spins alone, and a site's is that within a sphere whose radius is about 0.4 of its atom's shortest bond.", "In our tests on five chlorides and bromides, the gap in r²SCAN with a U was up to 1.5 eV too narrow. We have tested no fluoride, whose gap may be several eV too narrow."], "caution": "Some of these results are doubtful; see the notes after them.", "structure": {"cell": {"a": 5.073, "b": 8.087, "c": 5.015, "beta": 102.94}, "sites": [["In", "2a", 0, 0, 0], ["Cr", "2d", 0, 0.5, 0.5], ["F", "4i", 0.2416, 0, 0.7208], ["F", "8j", 0.2192, 0.345, 0.7449]], "relaxed_in": "r²SCAN+U+rVV10 (U = 1 eV on Cr)", "starting_structure": "a calculated one from the Alexandria database"}, "values": {"magnetic_order": "ferromagnetic", "kind_of_order_is_decided_in_this_method": false, "net_moment_μB_per_formula_unit": 3.0, "magnetisation_T": 0.35, "site_moments_μB": {"Cr": 2.4}, "list_of_orders": [{"order": "parallel spins", "energy_meV_per_magnetic_atom": 0}, {"order": "spins opposed in all of the Cr–Cr pairs at 4.77 Å and none at 5.01 Å", "energy_meV_per_magnetic_atom": 0.1}, {"order": "spins opposed in all of the Cr–Cr pairs at 4.77 Å and all at 5.01 Å", "energy_meV_per_magnetic_atom": 0.4}, {"order": "spins opposed in none of the Cr–Cr pairs at 4.77 Å and all at 5.01 Å", "energy_meV_per_magnetic_atom": 0.5}]}, "ground_state": {"method": "r²SCAN+U+rVV10", "program": "dft", "energy_above_hull_meV_per_atom": 66}, "notes_on_the_results": {"notes": ["By their coarse meshes of k-points, the list's energies can be several meV off.", "The lowest orders that were compared lie within 1 meV per magnetic atom of each other, so in this method the crystal would order only below about 10 K, if at all, unless other pairs of spins couple more strongly.", "Another structure of this formula, one from Alexandria in space group R-3, lies 65 meV per atom below the crystal.", "The magnetic order is undecided, since the lowest states are too close to rank with confidence. One of them has opposed spins and no net moment, and the values are for another.", "This is the lowest state found from 12 collinear starts. The list's distances and energies, per Cr, are from rougher runs with fewer k-points, on the structure relaxed from parallel spins. With the full k-points, and relaxed only where that promised a gain, the best other state lies 0.1 meV per Cr higher. In the rougher runs, an opposed order at +0.5 meV per Cr has a gap in r²SCAN+U+rVV10 that is 0.18 eV wider than parallel spins'. The list leaves out further states, from +0.5 up."]}}